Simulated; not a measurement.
{"formula": "K2ZnSn2Se6", "space_group": "P4/ncc", "property": "the gap in a hybrid made for molecules, with unscreened exchange at long range", "method": {"name": "a long-range corrected hybrid, starting from the crystal as relaxed in r²SCAN+rVV10", "program": "dft", "settings": {"hybrid": "CAM-B3LYP"}, "run_in": "CAM-B3LYP", "as_run": ["The DFT code calculated the crystal as relaxed in r²SCAN+rVV10, with no atom moved, in CAM-B3LYP, which has 19% exact exchange at short range and 65% at long range, with parameters fitted to molecules."], "in_general": "CAM-B3LYP (Yanai et al., 2004) and LC-ωPBE (Vydrov and Scuseria, 2006) lack a crystal's screening. Spin–orbit coupling and zero-point motion are left out. Allowing for those, in our tests CAM-B3LYP's gaps were 1 to 3 eV too wide in semiconductors and main-group oxides, and LC-ωPBE's 4 to 5, reaching 5 and 7 with partly filled d shells. CAM-B3LYP was within about 1 eV in alkali halides and alkaline-earth fluorides. The DFT code gives the levels and the moments. Our own scripts find the band edges, taking levels between the k-mesh's points from a like hybrid of shorter range."}, "notes": ["The DFT code calculated the crystal as relaxed in r²SCAN+rVV10, with no atom moved, in CAM-B3LYP, which has 19% exact exchange at short range and 65% at long range, with parameters fitted to molecules."], "values": {"band_gap_by_CAM-B3LYP_in_eV": 5.12}, "structure": {"origin_choice": 2, "cell": {"a": 8.144, "c": 19.582}, "sites": [["K", "4c", 0.25, 0.25, 0.0242], ["K", "4c", 0.25, 0.25, 0.324], ["Zn", "4b", 0.75, 0.25, 0], ["Sn", "8e", 0.75, 0.25, 0.1613], ["Se", "8f", 0.0838, 0.9162, 0.25], ["Se", "16g", 0.0701, 0.5924, 0.0806]], "relaxed_in": "r²SCAN+rVV10", "starting_structure": "a measured one from the Crystallography Open Database"}, "notes_on_the_results": {"notes": ["Band gap (CAM-B3LYP): 5.12 eV, indirect, from a point near k = (0.23, 0.23, 0) to Γ. At their nearest, the two edges' k-points lie 0.25 Å⁻¹ apart. The least direct gap is 5.19 eV, at Γ. r²SCAN+rVV10's own gap is 1.88 eV, and its least direct gap is 1.94 eV. Here k is in the reciprocal axes of the conventional cell."]}, "run_times": {"this_calculation": ["CAM-B3LYP single point (44 atoms, 4 k-points): 9.4 min on 32 vCPUs (Intel Xeon).", "The DFT code, double-range-separated hybrid single point with band energies (44 atoms, 4 k-points, bands at 5 k-points): 8.5 min on 32 vCPUs (AMD EPYC).", "Together these used 9.5 vCPU-hours."]}}